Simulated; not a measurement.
{"formula": "Mg2V(PO4)(P2O7)", "space_group": "P2_1/c", "property": "effective masses", "method": {"name": "r²SCAN+U without spin–orbit coupling or phonons, as the bare bands' conductivity masses, averaged over each edge's carriers at 300 K", "program": "The DFT code and BoltzTraP2 26.3.1"}, "notes": ["A carrier's mass is the harmonic mean over directions.", "The distance to the next band is the least at one k-point, among the states within 0.1 eV of the edge.", "A density-of-states mass is that of one band with both spins which would hold as many carriers.", "The moments are held in their order, which a real crystal may have lost at 300 K. Another order, even of nearly the same energy, can halve or double a heavy mass.", "Values are capped at 50 mₑ. A heavier mass is only rough, and the interpolation's noise can make it far too light.", "These masses can depend strongly on the U, and with the same U two codes differed by a quarter in one of our tests. Real carriers in such a crystal may hop as small polarons, which are left out.", "Coordinates of k are in the reciprocal axes of the conventional cell.", "The remaining notes are on the crystal's structure and ground state.", "In our tests on oxides, the gap in r²SCAN with a U missed measured ones by 0.5 eV on average, and was about as often too wide as too narrow.", "r²SCAN+U can choose the wrong magnetic order, or give one to a crystal that really has none."], "caution": "Some of these results are doubtful; see the notes after them.", "values": {"electron_mass_mₑ": "over 50", "electron_masses_by_direction_mₑ": {"along b": "over 50", "at 3° from a": "over 50", "at 3° from the normal to the ab plane": "over 50"}, "electron_density_of_states_mass_mₑ": 15, "effective_density_of_conduction_states_at_300_K_per_cm3": 1.5e+21, "conduction_bottom_at": "near k = (0.4, 0, 0.12)", "distance_to_the_next_conduction_band_of_its_spin_eV": 0.0, "distance_to_the_conduction_bottom_of_the_other_spin_eV": 1.25, "hole_mass_mₑ": "over 50", "hole_masses_by_direction_mₑ": {"at 6° from a": "over 50", "along b": "over 50", "at 6° from the normal to the ab plane": "over 50"}, "hole_density_of_states_mass_mₑ": 21, "effective_density_of_valence_states_at_300_K_per_cm3": 2.5e+21, "valence_top_at": "near k = (0.33, 0.37, −0.33)", "distance_to_the_next_valence_band_of_its_spin_eV": 0.0, "distance_to_the_valence_top_of_the_other_spin_eV": 1.33}, "structure": {"cell": {"a": 6.29, "b": 7.03, "c": 17.918, "beta": 98.47}, "sites": [["Mg", "4e", 0.1012, 0.1026, 0.0758], ["Mg", "4e", 0.1578, 0.0404, 0.7381], ["V", "4e", 0.4342, 0.665, 0.1263], ["P", "4e", 0.091, 0.1864, 0.4079], ["P", "4e", 0.3092, 0.037, 0.2163], ["P", "4e", 0.3278, 0.671, 0.9432], ["O", "4e", 0.0457, 0.1589, 0.9633], ["O", "4e", 0.116, 0.6072, 0.137], ["O", "4e", 0.1504, 0.574, 0.7549], ["O", "4e", 0.1781, 0.6905, 0.3993], ["O", "4e", 0.1918, 0.0177, 0.46], ["O", "4e", 0.2111, 0.2252, 0.1855], ["O", "4e", 0.2456, 0.2514, 0.355], ["O", "4e", 0.349, 0.5643, 0.6425], ["O", "4e", 0.4154, 0.7427, 0.0215], ["O", "4e", 0.4677, 0.5688, 0.2344], ["O", "4e", 0.4927, 0.0984, 0.5976]], "relaxed_in": "r²SCAN+U (U = 1 eV on V)", "starting_structure": "a calculated one from the Materials Project"}, "ground_state": {"method": "r²SCAN+U", "program": "dft", "energy_above_hull_meV_per_atom": 75, "magnetic_order": "ferromagnetic", "kind_of_order_is_decided_in_this_method": false}, "notes_on_the_results": {"notes": ["Electrons, whose edge lies at a point near k = (0.4, 0, 0.12): 180 mₑ along b, 260 at 3° from a and 940 at 3° from the normal to the ab plane, with a harmonic mean of 290. Their density-of-states mass, that of one band with both spins which would hold as many carriers as all their valleys do, is 15.0 mₑ. At the edge's own wavevector, the next band of its spin lies 0.01 eV higher. Among the states within 0.1 eV of the edge, that vertical distance falls to zero. The other spin's edge lies about 1.25 eV higher.", "The valence band comes within 0.02 eV of its top at a point near k = (0.4, 0, 0.12) too.", "Holes, whose edge lies at a point near k = (0.33, 0.37, −0.33): 74 mₑ at 6° from a, 120 along b and 300 at 6° from the normal to the ab plane, with a harmonic mean of 120. Their band comes within 0.02 eV of that edge at a point near k = (0.4, 0, 0.12), where the gap counts as direct. Their density-of-states mass, that of one band with both spins which would hold as many carriers as all their valleys do, is 21.3 mₑ. At the edge's own wavevector, the next band of its spin lies 0.01 eV lower. Among the states within 0.1 eV of the edge, that vertical distance falls to zero. The other spin's edge lies about 1.33 eV lower.", "HSE06 puts the conduction bottom at zone-boundary point k = (0.5, 0, 0), so the electrons' masses may differ from these.", "HSE06 puts the valence top at zone-boundary point k = (0.5, 0, 0), so the holes' masses may differ from these.", "The gap of these bands, 1.74 eV, is well under HSE06's, 3.37, but HSE06 can overstate the gaps of such compounds, so either may be the nearer.", "The interpolation failed our checks on a uniform k-mesh of 72 points, so these masses are from one of 210, with any finer points near the band edges.", "A check of the slopes at some points suggests that the interpolation makes the holes about 11% too heavy.", "The remaining notes are on the crystal's structure and ground state.", "The magnetic order is undecided, since the lowest states are too close to rank with confidence.", "The gap depends on the order: in r²SCAN+U and on the same k-points, another state, with opposed spins and no net moment, has a gap that is 0.12 eV wider."], "on_the_method": {"known_error": "We have no test on magnets or on bands as narrow as its electrons' and holes', whose masses depend strongly on the functional and the U, and whose real carriers often hop as small polarons."}}, "run_times": {"this_property": ["r²SCAN+U single point with band energies, 14 runs (68 atoms, 48 k-points, spin-polarised): from 43 s (bands at 1 k-point) to 14 min (bands at 160 k-points) on 16 vCPUs, summing to 66 min.", "BoltzTraP2, band interpolation and Boltzmann transport, 2 runs (68 atoms, 12 bands): 3 s (26 irreducible k-points) and 4 s (64 irreducible k-points) on 4 vCPUs (Intel Xeon).", "Together these used 18 vCPU-hours."]}}